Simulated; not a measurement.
{"fragment": "CH", "formula": "CH", "covered_by": "CO*, 4 in the cell, or 4.4 a nm²", "face": "CoAl(110)", "about": "Part of a network of reactions for the thermal atomic layer deposition of CoAl on itself. The slab was cut from the crystal at rev-vdW-DF2's lattice (a = 2.839 Å), and is 6.2 Å thick, with its lowest 50% of atoms held and Al and Co outermost. It's the face that NiAl and RhAl have lowest in rev-vdW-DF2, and its surface energy is 5% above that of CoAl's own lowest, (210), at the middle of the film's range of chemical potentials. In rev-vdW-DF2's tests of this slab with Cl, CO and an adatom, a finer k-mesh than the energies' moved an energy of adsorption by up to 0.02 eV (0.8%), a wider cell (where the site was the same) by 0.006 eV (0.3%), and more held layers by 0.04 eV (1.9%), where the percentages are of those energies' mean size. The clean slab has no moment in rev-vdW-DF2, but r²SCAN+rVV10 has a magnetic state that is 41 meV an atom lower, which isn't used.", "method": "Plane-wave PAW DFT in our DFT code. rev-vdW-DF2 made the structures and vibrations, from starts that learned potentials proposed, and r²SCAN+rVV10, optB88-vdW and RPBE are single points on those structures. optB88-vdW is close kin to rev-vdW-DF2, so their agreement shows little. RPBE has no dispersion, so it binds large fragments too weakly, to the slab and to each other. A star marks what is adsorbed. Energies are electronic, with no zero-point energy unless they say so. PET-MAD ran with D3 dispersion. The slab is Al32Co32, with its lowest 32 atoms held, in a cell of 0.91 nm² by 22.5 Å, with a dipole correction. Its k-mesh is 2×2 shifted for structures and 3×3 shifted for energies, which are extrapolated from a Gaussian smearing of 0.2 eV. Each energy had a search for lower electronic states. rev-vdW-DF2's also tested for a magnet, and the other methods have spin only where it found one. In a bond or a structure the slab's atoms are marked (s) and the layer's (l), and z is from the slab's highest atom under the layer alone. Atoms count as bonded within 1.22 times the sum of their covalent radii plus 0.1 Å, and hollows of different stacking aren't told apart. Wavenumbers are with the slab held still, so by the reduced mass the stretch of a bond to one of its atoms is too low, by up to about half where that atom is much the lighter. The layer is held still too, so the stretch of a heavy atom's bond to one of its light atoms can be several times too low. The layer's copies are spectators, and whatever the equation names is added to them. Every structure has that same count, which stay whole on the slab but are arranged anew, and its energy is taken against the layer alone, as its own search arranged it, which needn't be the lowest way. What is added can squeeze the spectators into the rest of a small cell, which can cost more than on a wide face at this coverage. Only a metal atom that is added, bare or in a complex, may bond to spectators, and not if one of its ligands is their like. Any other bond to one counts as another species, and so as another step. Whether such a layer would form, or last at a process's temperature, isn't tested here.", "the_layer_alone_in_rev-vdW-DF2": {"copies_by_their_bonds": {"C to 1 Co": 4}}, "known_errors": ["Against 9 binding energies of H, O and small molecules on Ru, Rh and Ir, derived from measurements, the mean absolute error was 0.33 eV (29% of the mean size) in rev-vdW-DF2, 0.49 (43%) in r²SCAN+rVV10, 0.33 (29%) in optB88-vdW and 0.29 (25%) in RPBE. In rev-vdW-DF2, all of them were too strong. RPBE's error is mostly that of NH₃ and two alkanes, which it binds too weakly or not at all. In rev-vdW-DF2, 7 differences between them of over 0.2 eV (0.61 on average) were 25% off, and 100% had the right sign. So rev-vdW-DF2 missed our pass mark (0.2 eV and 25%, with differences under 50% off and 85% right in sign). Trends between faces are barely tested. No measured case had a halogen, a precursor or a large ligand, or was on Mo or a compound.", "That check is of clean faces. Among spectators only two values were checked, water's binding among O on Ru and CO's barrier to burning among O on Rh (with 0.44 of a layer, against the measured 0.5), and the mean absolute error was 0.18 eV (20% of the mean size) in rev-vdW-DF2, 0.33 (37%) in r²SCAN+rVV10, 0.18 (21%) in optB88-vdW and 0.27 (30%) in RPBE. These are too few for a pass.", "A lower arrangement may exist. A fragment that is no step's reactant has seldom had such a start.", "Of 161 random states and tops on covered faces, a search twice as long from another seed found one lower by over 0.1 eV for 29 (18%), by 1.12 eV at most, and only a higher one for 25. It found one for 1 of the 2 that had none.", "In 14 random cases with no spin in the narrower cells, VASP's r²SCAN+rVV10 gave the saddles' heights over their two ends within 0.008 eV of this program's on average (1.0% of their mean size), and 0.04 eV at worst."], "search": "The learned potential PET-MAD relaxed 72 starts, and then 32 changes to the lowest. Some were set aside, as it bonded to a spectator (10 starts). Another learned potential relaxed the lowest again. DFT relaxed 3 of the proposed structures.", "reaction": "CH4(g) → CH* + 1.5 H2(g)", "its_energy_eV": {"covered": {"rev-vdW-DF2": 1.11, "r²SCAN+rVV10": 1.07, "optB88-vdW": 1.16, "RPBE": 1.55, "range": "0.48 eV, 39% of their mean size (0.09 eV without RPBE)", "signs": "agree"}, "clean": {"rev-vdW-DF2": 0.88, "r²SCAN+rVV10": 0.9, "optB88-vdW": 0.93, "RPBE": 1.24}}, "rise_from_the_clean_face_eV": {"rev-vdW-DF2": 0.24, "r²SCAN+rVV10": 0.18, "optB88-vdW": 0.23, "RPBE": 0.31, "range": "0.13 eV, 54% of their mean size (0.06 eV without RPBE)", "signs": "agree"}, "in_rev-vdW-DF2": {"bonded": "C to 2 Al and 2 Co", "bonded_on_the_clean_face": "C to 2 Al and 2 Co", "bonds_to_the_slab_Å": {"C1–Co(s)": [1.83, 1.83], "C1–Al(s)": [2.34, 2.38]}, "own_bonds_Å": {"C1–H2": 1.1}, "bader_charge_e": -0.87, "bader_charges_e": {"C1": -0.94, "H2": 0.08}, "work_function_eV": {"the_layer_alone": 5.67, "with_it": 5.52}, "wavenumbers_cm-1": "203 473 646 711 720 2982", "to_the_nearest_spectators_Å": ["C1–C(l) 4.24", "C1–C(l) 4.28", "C1–C(l) 4.39"], "structure_Å": "C1 0.00 0.00 1.18; H2 -0.02 -0.01 2.29; Al(s) -1.67 1.22 0.01; Al(s) 1.64 -1.17 0.00; Co(s) 0.74 1.08 -0.10; Co(s) -0.80 -1.06 -0.07; C(l) 4.05 -1.11 1.75; C(l) -3.98 1.48 1.72; C(l) 2.49 3.58 1.74"}, "doubts": ["Some of these results are doubtful; see the notes after them."], "notes_on_the_results": {"doubts": ["The layer alone had the program's warning on its electronic state: unconfirmed nonmagnetic state."]}, "run_times": ["a search for a fragment's layers with the learned potential PET-MAD (92 atoms): 2,304 s on 16 vCPUs (AMD EPYC).", "anneals by molecular dynamics, and relaxations with a learned potential, and not DFT (72 atoms): 112 s on one shared H100.", "relaxations with a learned potential, and not DFT, 2 runs (72 to 74 atoms): 1 to 2 s each on one shared H100.", "rev-vdW-DF2 relaxation of a slab in our DFT code, 7 runs (72 to 74 atoms): 39 to 120 s each on 16 vCPUs (AMD EPYC, Intel Xeon).", "rev-vdW-DF2 single point on a slab in our DFT code, with a search for lower electronic states, 3 runs (72 to 74 atoms): 22 to 1,048 s each on 16 vCPUs (AMD EPYC).", "a search for a fragment's poses with the learned potential PET-MAD (66 atoms): 103 s on 16 vCPUs (AMD EPYC).", "a search for a fragment's poses among spectators with the learned potential PET-MAD (74 atoms): 241 s on 16 vCPUs (Intel Xeon).", "r²SCAN+rVV10 single point on a slab in our DFT code, with a search for lower electronic states, 2 runs (72 to 74 atoms): 100 to 110 s each on 16 vCPUs (AMD EPYC, Intel Xeon).", "optB88-vdW single point on a slab in our DFT code, with a search for lower electronic states, 2 runs (72 to 74 atoms): 27 to 41 s each on 16 vCPUs (AMD EPYC).", "RPBE single point on a slab in our DFT code, with a search for lower electronic states, 2 runs (72 to 74 atoms): 20 to 24 s each on 16 vCPUs (AMD EPYC).", "rev-vdW-DF2 force constants of an adsorbate by finite differences in our DFT code (74 atoms): 641 s on 16 vCPUs (Intel Xeon)."]}